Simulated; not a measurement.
{"conductor": "CoSi2 (fluorite)", "boundary": "Σ59 (553)[1-10] symmetric tilt boundary", "disorientation_deg": 46.0, "series": ["The resistance of grain boundaries in CoSi2 (fluorite): symmetric tilt about [1-10]", "The resistance of the Σ59 (553)[1-10] symmetric tilt boundary in cubic conductors"], "method": "Landauer transmission at zero bias between two semi-infinite perfect crystals, from plane-wave PAW DFT in our DFT code, in r²SCAN, PBEsol and LAK (the meta-GGA of Lebeda, Aschebrock and Kümmel), all on one structure. The junction's potential comes from a slab of 236 atoms, with about 15 Å or more of each crystal, k-points that span 38 Å or more, a Gaussian smearing of 0.1 eV and no search for lower electronic states. The program then solved that slab again with Fermi–Dirac occupations at 300 K, on k-points that it chose for an error of 1% in the resistance (171 inequivalent ones in r²SCAN, where the table of runs counts the first run's). Each crystal's potential comes from a bulk run of its own. The plane waves fade out smoothly around 510 eV in r²SCAN, 390 eV in PBEsol and 570 eV in LAK. The conductance per area, G, is averaged over the electrons' energies at 300 K, with the atoms at rest, and is summed over 303 inequivalent k-points in r²SCAN, which the program refined. With G₁ and G₂ the perfect crystals' ballistic conductances, the specific resistance is 1/G − (1/G₁ + 1/G₂)/2, a formula that takes the arriving electrons' directions to be randomised. 1 fΩ m² is 10⁻¹⁵ Ω m².", "structure_found_by": "The clean boundary is flat, ordered and at 0 K. 873 trials on interatomic potentials, ranked by the learned potential PET-MAD, proposed its forms, at the crystal's own composition. r²SCAN relaxed the best in a periodic bicrystal, whose boundaries are about 13 Å apart, and this is the lowest that ended soundly, or the simplest that ties with it. It was then set between two perfect crystals at r²SCAN's lattice, which were held at the offset of that bicrystal's grains, and r²SCAN relaxed the 25 Å between them again, in a slab with about 7 Å or more of each.", "tests": "On 15 ordered grain boundaries in 11 conductors, 25 Å of each crystal in the slab changed the resistance by at most 0.5%. Relaxing a region about 10 Å thicker around each of those boundaries changed its resistance by at most 2%. As a second code, SIESTA with TBtrans repeated 200 of our smaller ordered boundaries in PBEsol, on the same structures and by the same formula. Of those, 95 had a guest, and 183 were drawn at random. It gave no result on 2 more. Our DFT code's whole resistance differed from SIESTA's by a median 1.3%, and by at most 20%.", "lab_check": "We found no usable measurement of the resistance of a boundary or fault in such a compound. On elemental metals' clean boundaries this method missed its lab check, as in earlier studies, since real polycrystals resisted up to several times as much.", "doubts": ["Some of these results are doubtful; see the notes after them."], "results": {"r²SCAN": {"specific_resistance_fOhm_m2": 3.51, "conductance_per_fOhm_m2": 0.2112, "perfect_crystal's_ballistic_conductance_per_fOhm_m2": 0.816, "percent_of_channels_reflected": 74.1, "program's_estimate_of_the_k_sum's_error_in_the_conductance_percent": 0.8}, "PBEsol": {"specific_resistance_fOhm_m2": 3.28, "conductance_per_fOhm_m2": 0.2227, "perfect_crystal's_ballistic_conductance_per_fOhm_m2": 0.823, "percent_of_channels_reflected": 73.0, "program's_estimate_of_the_k_sum's_error_in_the_conductance_percent": 0.7}, "LAK": {"specific_resistance_fOhm_m2": 3.68, "conductance_per_fOhm_m2": 0.2035, "perfect_crystal's_ballistic_conductance_per_fOhm_m2": 0.811, "percent_of_channels_reflected": 74.9, "program's_estimate_of_the_k_sum's_error_in_the_conductance_percent": 0.7}}, "range_across_methods_as_percent_of_their_mean": 11.6, "resistivity_that_one_such_boundary_across_a_line_every_10_nm_would_add_uOhm_cm": {"r²SCAN": 35.1, "PBEsol": 32.8, "LAK": 36.8}, "copper_calculated_likewise": {"boundary": "Σ5 (210)[001] symmetric tilt boundary", "specific_resistance_fOhm_m2": {"r²SCAN": 0.142, "PBEsol": 0.14, "LAK": 0.146}, "this_boundary's_over_that": {"r²SCAN": 25, "PBEsol": 23, "LAK": 25}}, "the_boundary": {"about": "In r²SCAN, for the clean boundary in the periodic bicrystal. A bond joins unlike atoms within 2.88 Å. An atom is disturbed if its neighbours lie, as a root mean square, over a tenth of the shortest bond from their places in either grain. The grains are distorted even in their middles, so the bicrystal's two boundaries interact. ", "lattice_constants_A": [5.316, 5.316, 5.316], "energy_J_m2": 1.242, "excess_volume_A3_per_A2": 0.11, "repeat's_area_A2": 54.3, "the_boundary's_plane_is": "no mirror or glide plane", "disturbed_atoms_per_nm2": 60.8, "net_bonds_missing_per_nm2": 7.4, "shortest_distances_A": {"bicrystal": {"Co–Co": 2.53, "Co–Si": 2.08, "Si–Si": 2.35}, "bulk": {"Co–Co": 3.76, "Co–Si": 2.3, "Si–Si": 2.66}}}, "its_electrons": {"method": "r²SCAN", "percent_reflected_at_0.15_eV_below_the_Fermi_level_at_it_and_0.15_eV_above": [74, 74, 73], "least_and_most_Bader_charge_e": {"between_the_crystals": {"Co": [-1.31, -0.51], "Si": [0.27, 0.69]}, "in_the_lower_crystal": {"Si": 0.57, "Co": -1.16}}}, "structure": {"repeat_in_the_plane_A": [[3.7587, 0.0, 0.0], [1.8793, 14.4354, 0.0]], "lower_crystal": {"fills_the_heights_below_A": 0.366, "vectors_A": [[-3.7587, 0.0, 0.0], [1.8793, -14.4354, 0.0], [-1.8793, 3.1807, 0.692]], "atoms_A": [["Co", 4.698, 9.347, 3.912], ["Si", 4.698, 8.858, 6.162], ["Si", 4.698, 7.879, 10.66]]}, "atoms_between_A": [["Co", 4.698, 7.875, 0.452], ["Si", 4.698, 12.301, 0.627], ["Si", 2.819, 6.653, 0.974], ["Co", 2.819, 11.071, 1.136], ["Si", 0.94, 1.044, 1.323], ["Si", 4.698, 9.847, 1.637], ["Co", 4.698, 14.262, 1.843], ["Si", 2.819, 4.205, 2.013], ["Si", 2.819, 13.035, 2.335], ["Co", 0.94, 2.992, 2.541], ["Si", 4.698, 7.379, 2.699], ["Si", 2.819, 1.771, 3.08], ["Co", 2.819, 6.152, 3.225], ["Si", 2.819, 10.588, 3.382], ["Si", 0.94, 4.931, 3.784], ["Co", 4.698, 9.361, 3.876], ["Si", 4.698, 13.787, 4.098], ["Si", 2.819, 8.133, 4.393], ["Co", 2.819, 12.558, 4.574], ["Si", 0.94, 2.503, 4.797], ["Si", 4.698, 11.326, 5.088], ["Co", 2.819, 1.298, 5.35], ["Si", 2.819, 5.649, 5.466], ["Si", 0.94, 0.055, 5.846], ["Co", 0.94, 4.427, 6.064], ["Si", 4.698, 8.867, 6.109], ["Co", 2.819, 7.635, 6.625], ["Si", 2.819, 3.216, 6.61], ["Si", 2.819, 12.067, 6.812], ["Si", 0.94, 6.41, 7.174], ["Co", 4.698, 10.837, 7.329], ["Si", 2.819, 0.805, 7.604], ["Si", 2.819, 9.61, 7.822], ["Co", 2.819, 13.986, 8.094], ["Si", 0.94, 3.95, 8.306], ["Si", 4.698, 12.776, 8.58], ["Si", 2.819, 7.167, 8.788], ["Co", 2.819, 2.746, 8.947], ["Si", 0.94, 1.497, 9.331], ["Co", 0.94, 5.971, 9.467], ["Si", 4.698, 10.354, 9.504], ["Si", 2.819, 4.742, 9.906], ["Co", 2.819, 9.106, 10.119], ["Si", 2.819, 13.469, 10.309], ["Si", 4.698, 7.981, 10.323], ["Co", 4.698, 12.194, 10.894], ["Si", 2.819, 11.05, 11.219], ["Co", 2.819, 6.843, 11.258], ["Si", 2.819, 2.332, 11.304], ["Co", 0.94, 1.001, 11.516], ["Si", 4.698, 14.237, 11.889], ["Si", 2.819, 5.091, 12.425], ["Si", 2.819, 8.87, 12.468], ["Si", 0.94, 6.93, 12.713], ["Si", 4.698, 11.032, 12.847], ["Si", 0.94, 2.23, 13.32], ["Co", 2.819, 3.443, 13.689], ["Co", 4.698, 8.924, 13.889], ["Si", 4.698, 13.377, 14.074], ["Si", 0.94, 4.659, 14.205], ["Co", 0.94, 0.172, 14.287], ["Si", 2.819, 10.234, 14.734], ["Si", 2.819, 1.443, 14.927], ["Co", 4.698, 11.369, 15.028], ["Si", 0.94, 7.047, 15.349], ["Si", 2.819, 12.676, 15.625], ["Co", 2.819, 8.284, 15.737], ["Si", 2.819, 3.847, 15.981], ["Co", 0.94, 5.088, 16.414], ["Si", 4.698, 9.486, 16.411], ["Si", 0.94, 0.676, 16.611], ["Si", 2.819, 6.311, 16.99], ["Co", 2.819, 1.888, 17.137], ["Si", 4.698, 11.919, 17.348], ["Si", 0.94, 3.123, 17.682], ["Co", 2.819, 13.151, 17.824], ["Si", 2.819, 8.746, 18.034], ["Si", 4.698, 14.383, 18.387], ["Co", 4.698, 9.976, 18.581], ["Si", 0.94, 5.565, 18.705], ["Si", 2.819, 11.205, 19.093], ["Co", 2.819, 6.793, 19.217], ["Si", 2.819, 2.385, 19.396], ["Si", 4.698, 8.013, 19.779], ["Co", 0.94, 3.621, 19.921], ["Si", 2.819, 13.649, 20.088], ["Si", 2.819, 4.842, 20.45], ["Co", 2.819, 0.439, 20.63], ["Si", 4.698, 10.471, 20.819], ["Si", 0.94, 1.664, 21.138], ["Co", 2.819, 11.701, 21.333], ["Si", 2.819, 7.283, 21.479], ["Si", 4.698, 12.922, 21.837], ["Co", 4.698, 8.507, 22.019], ["Si", 0.94, 4.11, 22.174], ["Si", 2.819, 9.734, 22.532], ["Co", 2.819, 5.333, 22.701], ["Si", 2.819, 0.932, 22.879], ["Si", 0.94, 6.552, 23.222], ["Co", 0.94, 2.158, 23.39], ["Si", 2.819, 12.187, 23.579], ["Si", 2.819, 3.379, 23.912], ["Co", 4.698, 13.41, 24.087], ["Si", 4.698, 9.004, 24.265], ["Si", 0.94, 0.202, 24.605], ["Co", 2.819, 10.224, 24.781]], "upper_crystal": {"fills_the_heights_above_A": 24.866, "vectors_A": [[3.7587, 0.0, 0.0], [-1.8793, 14.4354, 0.0], [1.8793, -3.1807, 0.692]], "atoms_A": [["Co", 0.94, 5.088, 16.475], ["Si", 0.94, 5.578, 18.724], ["Si", 0.94, 6.556, 23.223]]}}, "notes_on_the_results": {"doubts": ["Few or none of the search's random starts led straight to this form, so a lower one may well exist."]}, "run_times": ["r²SCAN relaxation between two leads, in our DFT code (166 atoms): 18 s on one H200.", "r²SCAN transmission in our DFT code (236 atoms): 661 s on one H200.", "PBEsol transmission in our DFT code (236 atoms): 461 s on one H200.", "LAK transmission in our DFT code (236 atoms): 1,506 s on one H200."]}